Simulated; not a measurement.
{"formula": "Cd4P2I3", "space_group": "Pbca", "property": "relaxed structure and ground state", "method": {"name": "PBEsol", "program": "dft", "in_general": "The crystal is relaxed with density functional theory in a plane-wave PAW code, using PBEsol, a GGA functional, with spin. DFT starts from a learned potential's guess (PET-MAD or PET-OMat) where that lies near the starting structure, and from the starting structure too where the guess goes far. A few collinear magnetic orders are tried wherever a moment survives, and the relaxation keeps the starting symmetry unless such an order lowers it. All this is at 0 K, for perfectly ordered crystals, without zero-point energy, spin–orbit coupling, a Hubbard U or long-range dispersion forces.", "caveats": ["Spin–orbit coupling, which is left out, may narrow this gap. In our tests on 207 iodides, pooled over methods from PBE and r²SCAN to hybrids and G₀W₀, it took 0.2 eV off the gap in the median, and up to 0.5."]}, "values": {"volume_Å3_per_atom": 28.28, "density_g_per_cm3": 5.82, "formation_energy_eV_per_atom": -0.326, "band_gap_eV": 1.52, "least_direct_gap_eV": 1.55, "magnetic_order": "none"}, "structure": {"cell": {"a": 12.485, "b": 12.946, "c": 12.599}, "sites": [["Cd", "8c", 0.0425, 0.2133, 0.0677], ["Cd", "8c", 0.0873, 0.0641, 0.7917], ["Cd", "8c", 0.0944, 0.5149, 0.9285], ["Cd", "8c", 0.2037, 0.5868, 0.577], ["P", "8c", 0.0536, 0.5465, 0.4509], ["P", "8c", 0.0947, 0.1043, 0.5969], ["I", "8c", 0.0637, 0.744, 0.6744], ["I", "8c", 0.1845, 0.0783, 0.2457], ["I", "8c", 0.2474, 0.6794, 0.9288]], "relaxed_in": "PBEsol", "starting_structure": "a measured one from the Crystallography Open Database", "before_relaxation": {"space_group": "Pbca", "cell": {"a": 12.654, "b": 12.89, "c": 12.725}, "sites": [["Cd", "8c", 0.041, 0.2146, 0.0735], ["Cd", "8c", 0.0881, 0.0579, 0.7902], ["Cd", "8c", 0.0947, 0.5178, 0.9304], ["Cd", "8c", 0.2032, 0.5928, 0.5745], ["P", "8c", 0.0531, 0.5476, 0.452], ["P", "8c", 0.0964, 0.102, 0.5982], ["I", "8c", 0.0631, 0.7485, 0.676], ["I", "8c", 0.1828, 0.0748, 0.247], ["I", "8c", 0.2471, 0.6812, 0.9296]]}}, "measured": ["Measured at an unlisted temperature: a = 12.654 Å, b = 12.890 Å and c = 12.725 Å (Rebbah et al., Acta Crystallographica B, 1980; COD 1001135). The relaxed volume is 1.9% smaller. In the measured cell, the relaxed fractional coordinates put every atom within 0.09 Å of its measured place."], "notes_on_the_results": {"notes": ["Relaxed Cd₄P₂I₃: space group Pbca, 72 atoms in the primitive cell, 28.28 Å³ per atom, 5.82 g/cm³", "Neighbours: Cd1 has 2 P at 2.48 Å (166° apart) and 4 I (1 at 3.18, 2 at 3.35 and 1 at 3.55 Å) [1 more I at 3.88 Å]. Cd2 has 2 P at 2.50 and 2.51 Å (155° apart) and 3 I (1 at 3.03, 1 at 3.08 and 1 at 3.44 Å) [1 more I at 3.89 Å]. Cd3 has 2 P at 2.62 and 2.65 Å, 2 I at 2.83 and 2.86 Å and 2 Cd at 2.99 and 3.41 Å [CdP₂I₂ tetrahedron, angles 93 to 116°]. Cd4 has 2 P at 2.51 and 2.54 Å (145° apart), 3 I (1 at 2.95, 1 at 3.02 and 1 at 3.60 Å) and 1 Cd at 3.41 Å [1 more P at 3.66 Å]. P1 has 1 P at 2.18 Å and 3 Cd (1 at 2.48, 1 at 2.50 and 1 at 2.51 Å). P2 has 5 Cd at 2.48 to 2.65 Å. I1 has 4 Cd at 2.95 to 3.55 Å. I2 has 4 Cd at 2.83 to 3.44 Å. I3 has 4 Cd (3 at 2.86 to 3.18 and 1 at 3.60 Å).", "Formation energy: −0.326 eV per atom, from hcp Cd (space group P6_3/mmc), black P (space group Cmce; measured enthalpies usually start from red P or else from white P, which lies higher) and solid I₂ (space group Cmce).", "Magnetism: no moments survive from a start with parallel spins.", "Band gap (PBEsol): 1.52 eV, indirect, from a point near k = (0.32, 0, 0.49) to Γ. At their nearest, the two edges' k-points lie 0.29 Å⁻¹ apart. The least direct gap is 1.55 eV, at Γ. Spin–orbit coupling, which is left out, may narrow this gap. In our tests on 207 iodides, pooled over methods from PBE and r²SCAN to hybrids and G₀W₀, it took 0.2 eV off the gap in the median, and up to 0.5. Here k is in the reciprocal axes of the conventional cell."]}, "run_times": {"this_calculation": ["The learned potential PET-MAD, first guess at the structure, which DFT may not use (72 atoms): 16 s on 4 vCPUs (AMD EPYC).", "PBEsol single point, 2 runs (72 atoms): 34 s (3×3×3 k-mesh) and 1.7 min (4 k-points, spin-polarised) on 16 vCPUs.", "PBEsol relaxation (72 atoms, 4 k-points, 7 steps): 77 s on 16 vCPUs (Intel Xeon).", "PBEsol single point with band energies, 5 runs (72 atoms, 8 k-points): from 63 s (bands at 22 k-points) to 5.4 min (bands at 19 k-points) on 16 vCPUs, summing to 12 min.", "Together these used 4.1 vCPU-hours."]}}